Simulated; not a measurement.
{"fragment": "Rh(CH2CHCH2)(CH2CHCH)", "formula": "RhC6H9", "face": "Rh(100)", "about": "Part of a network of reactions for the thermal atomic layer deposition of Rh on itself. The slab was cut from the crystal at rev-vdW-DF2's lattice (a = 3.811 Å), and is 7.6 Å thick, with its lowest 60% of atoms held. In rev-vdW-DF2 its surface energy is 14% above that of the lowest face that was tried, (111). In rev-vdW-DF2's tests of this slab with Cl, CO and an adatom, a finer k-mesh than the energies' moved an energy of adsorption by up to 0.01 eV (0.6%), a wider cell (where the site was the same) by 0.007 eV (0.4%), and more held layers by 0.02 eV (1.1%), where the percentages are of those energies' mean size.", "method": "Plane-wave PAW DFT. rev-vdW-DF2 made the structures and vibrations, from starts that learned potentials proposed, and r²SCAN+rVV10, optB88-vdW and RPBE are single points on those structures. optB88-vdW is close kin to rev-vdW-DF2, so their agreement shows little, and RPBE has no dispersion, so it binds large fragments too weakly. A star marks what is adsorbed. Each fragment is alone in its cell on a clean face, where a film that grows is crowded and rough. Energies are electronic, with no zero-point energy unless they say so. The slab is Rh80, with its lowest 48 atoms held, in a cell of 1.16 nm² by 25 Å, with a dipole correction. Its k-mesh is 2×2 shifted for structures and 3×3 for energies, which are extrapolated from a Gaussian smearing of 0.2 eV. Each energy had a search for lower electronic states. rev-vdW-DF2's also tested for a magnet, and the other methods have spin only where it found one. Free molecules and solids were relaxed in rev-vdW-DF2 too, in cells and meshes of their own, and each method has one cutoff for them and the slab. Atoms count as bonded within 1.22 times the sum of their covalent radii plus 0.1 Å, and hollows of different stacking aren't told apart. Wavenumbers are with the slab held still, so by the reduced mass the stretch of a bond to one of its atoms is too low, by up to about half where that atom is much the lighter.", "search": "The learned potential PET-MAD relaxed 112 starts, which were made by docking it at random sites. It then tried 96 changes to the lowest. Another learned potential relaxed 144 more starts. DFT relaxed 5 of the proposed structures.", "known_errors": ["Against 9 binding energies of H, O and small molecules on Ru, Rh and Ir, derived from measurements, the mean absolute error was 0.33 eV (29% of the mean size) in rev-vdW-DF2, 0.49 (43%) in r²SCAN+rVV10, 0.33 (29%) in optB88-vdW and 0.29 (25%) in RPBE. In rev-vdW-DF2, all of them were too strong. RPBE's error is mostly that of NH₃ and two alkanes, which it binds too weakly or not at all. In rev-vdW-DF2, 7 differences between them of over 0.2 eV (0.61 on average) were 25% off, and 100% had the right sign. So rev-vdW-DF2 missed our pass mark (0.2 eV and 25%, with differences under 50% off and 85% right in sign). Trends between faces are barely tested. No measured case had a halogen, a precursor or a large ligand, or was on Mo or a compound.", "In all 26 whole reactions that were checked against tabulated enthalpies (of metal halides, carbonyls and RuO₄), all four methods put the way from the gaseous precursor to the film too far uphill, by a mean 1.6 to 1.9 eV a molecule (47% to 57% of the mean size). Their spread doesn't show this error, and how it's shared among the steps is unknown.", "A random 75 early fragments were searched again, about three times as hard and from another seed. In rev-vdW-DF2 that found a state over 0.1 eV lower (3% of a mean formation energy) in 6 of them, by at most 0.8 eV. The larger ones among them had had about 50 to 65 starts on PET-MAD, where later ones have 112."], "first_starts_that_became_something_else_on_PET-MAD": {"Rh(CH2CHCH)2* + H*": 4, "Rh(CH2CHCH)* + CH2CHCH2*": 3, "Rh(CH2CHCH2)(CHCHCH)* + H*": 3, "RhH(CH2CHCH)2*": 2, "others": 3}, "formation_energy_eV": {"reaction": "Rh(solid) + 6 CH4(g) → Rh(CH2CHCH2)(CH2CHCH)* + 7.5 H2(g)", "rev-vdW-DF2": 4.31, "r²SCAN+rVV10": 4.56, "optB88-vdW": 4.32, "RPBE": 6.7, "range": "2.39 eV, 48% of their mean size (0.25 eV without RPBE)", "signs": "agree"}, "in_rev-vdW-DF2": {"bonded": "Rh to 4 Rh; C to 1 Rh (×5)", "bonds_to_the_slab_Å": {"Rh1–Rh(s)": [2.53, 2.6, 2.66, 2.69], "C5–Rh(s)": [2.18], "C7–Rh(s)": [2.12], "C10–Rh(s)": [2.03], "C12–Rh(s)": [2.22], "C14–Rh(s)": [2.12]}, "own_bonds_Å": {"Rh1–C2": 2.08, "C2–C5": 1.46, "C5–C7": 1.47, "Rh1–C10": 2.07, "C10–C12": 1.46, "C12–C14": 1.47}, "bader_charge_e": -0.37, "bader_charges_e": {"Rh1": 0.19, "C2": -0.16, "C5": -0.08, "C7": -0.12, "C10": -0.25, "C12": -0.09, "C14": -0.12}, "work_function_eV": {"clean": 5.37, "with_it": 4.5}, "d_band_centre_of_the_bonded_atoms_when_clean_eV": -1.69, "largest_move_of_a_slab_atom_Å": 0.19, "wavenumbers_cm-1": "78 86 92 111 128 132 175 182 330 331 358 372 431 438 487 495 517 595 620 645 703 798 826 900 902 904 936 956 965 1020 1126 1130 1155 1160 1301 1302 1365 1379 1381 2836 2841 2892 2922 2926 2939 2987 3003 3012", "poses_and_their_eV_above_it_on_the_structures_mesh": [["Rh to 4 Rh; C to 1 Rh (×5)", 0.0], ["Rh to 4 Rh; C to 2 Rh (×2); C to 1 Rh (×4)", 0.02], ["Rh to 4 Rh; C to 1 Rh (×4)", 0.03], ["Rh to 4 Rh; C to 1 Rh (×3); C to 2 Rh", 0.03], ["Rh to 4 Rh; C to 1 Rh (×3); C to 2 Rh", 0.05]], "structure_Å": "Rh1 0.00 0.00 1.80; C2 -1.44 1.04 2.87; H3 -2.07 0.25 3.32; H4 -0.66 1.43 3.56; C5 -2.18 2.07 2.15; H6 -3.28 1.93 2.14; C7 -1.74 3.47 2.08; H8 -0.76 3.66 2.54; H9 -2.50 4.19 2.41; C10 1.74 -1.10 1.94; H11 1.51 -2.00 2.55; C12 3.13 -0.66 2.06; H13 3.79 -1.33 2.62; C14 3.52 0.75 2.06; H15 2.73 1.46 2.37; H16 4.48 0.95 2.54; Rh(s) -1.49 -1.34 0.05; Rh(s) -1.59 1.41 0.16; Rh(s) 1.22 -1.45 0.01; Rh(s) 1.16 1.37 0.01; Rh(s) -1.53 4.04 0.06; Rh(s) 3.87 -1.32 0.07; Rh(s) 3.85 1.34 0.05"}, "run_times": ["a search for a fragment's poses with the learned potential PET-MAD (96 atoms): 1,206 s on 16 vCPUs (AMD EPYC).", "relaxations with a learned potential, and not DFT (96 atoms): 39 s on one shared H100.", "rev-vdW-DF2 relaxation of a slab, 6 runs (80 to 96 atoms): 67 to 478 s each on 16 vCPUs (AMD EPYC, Intel Xeon).", "rev-vdW-DF2 single point on a slab, with a search for lower electronic states, 4 runs (80 to 96 atoms): 36 to 886 s each on 16 vCPUs (AMD EPYC, Intel Xeon).", "r²SCAN+rVV10 single point on a slab, with a search for lower electronic states, 2 runs (80 to 96 atoms): 157 to 214 s each on 16 vCPUs (AMD EPYC).", "optB88-vdW single point on a slab, with a search for lower electronic states, 2 runs (80 to 96 atoms): 119 to 129 s each on 16 vCPUs (AMD EPYC, Intel Xeon).", "RPBE single point on a slab, with a search for lower electronic states, 2 runs (80 to 96 atoms): 65 to 153 s each on 16 vCPUs (Intel Xeon).", "rev-vdW-DF2 force constants of an adsorbate by finite differences in the DFT code, 3 runs (96 atoms): 906 to 1,298 s each on 16 vCPUs (AMD EPYC, Intel Xeon)."]}